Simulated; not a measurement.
{"formula": "Ni6GeS2", "space_group": "I4mm", "property": "band gap", "method": {"name": "HSE06, without phonons or spin–orbit coupling", "program": "dft", "known_error": "In our tests HSE06 left no gap in two magnets that are measured to have one of about 1 eV or more."}, "notes": ["The calculation keeps the crystal's symmetry, so it could miss a gap that needs orbitals or charges to order, or atoms to pair."], "caution": "Some of these results are doubtful; see the notes after them.", "values": {"band_gap_eV": 0.0, "sizes_of_the_largest_moments_within_atomic_spheres_μB": {"Ni": 1.01, "S": 0.14}}, "structure": {"cell": {"a": 3.517, "c": 17.839}, "sites": [["Ni", "2a", 0, 0, 0], ["Ni", "2a", 0, 0, 0.2916], ["Ni", "4b", 0, 0.5, 0.1002], ["Ni", "4b", 0, 0.5, 0.3988], ["Ge", "2a", 0, 0, 0.4981], ["S", "2a", 0, 0, 0.173], ["S", "2a", 0, 0, 0.8186]], "relaxed_in": "r²SCAN", "starting_structure": "a guess, made by putting other elements into a structure that a learned potential had relaxed, and scaling its cell"}, "ground_state": {"method": "r²SCAN", "program": "dft", "energy_above_hull_meV_per_atom": 42, "band_gap_eV": 0.0, "magnetic_order": "ferrimagnetic", "kind_of_order_is_decided_in_this_method": false}, "notes_on_the_results": {"notes": ["Neither spin has a gap at the Fermi level in HSE06.", "HSE06's run for the gap ends with other moments than the ground state's: the moment on one Ni goes from 0.06 to 0.67 μB.", "The remaining notes are on the crystal's structure and ground state.", "The magnetic order is undecided, since the lowest states are too close to rank with confidence. DFT often gives a metal weak moments that the real one lacks, so this one's may not be real."]}, "run_times": {"this_property": ["HSE06 single point with band energies, 2 runs (18 atoms, 80 k-points, bands at 10 k-points, spin-polarised): 5.7 to 6.0 min each on 16 vCPUs (AMD EPYC).", "PBEsol+U single point, 2 runs (18 atoms, 15 k-points, spin-polarised): 14 to 16 s each on 4 vCPUs (AMD EPYC).", "PBEsol+U search for the lowest filling of the orbitals (18 atoms, 15 k-points, spin-polarised, light settings): 1.7 min on 4 vCPUs (AMD EPYC).", "Together these used 3.3 vCPU-hours."]}}